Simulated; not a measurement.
{"formula": "Cs2Rb3InBr6", "space_group": "C2/m", "property": "lattice thermal conductivity", "of": {"temperature_K": 300}, "method": {"name": "harmonic phonons by finite displacements in r²SCAN+rVV10", "program": "Our DFT code for the forces and phonopy 4.13 for the interpolation, with our own scripts for the force constants and sums", "known_error": "In our tests of r²SCAN, 11 of 136 crystals with a measured structure had an imaginary mode, and in 7 crystals whose lowest mode was at 20i to 73i cm⁻¹, VASP's lay within 9 cm⁻¹ of it."}, "notes": ["Wavevectors q are in the reciprocal axes of the conventional cell.", "The remaining notes are on the crystal's structure and ground state.", "The gap of a halide in r²SCAN+rVV10 is typically 25 to 35% too narrow, by our tests."], "structure": {"cell": {"a": 21.387, "b": 4.889, "c": 9.83, "beta": 103.87}, "sites": [["Cs", "4i", 0.3355, 0, 0.1704], ["Rb", "2a", 0, 0, 0], ["Rb", "4i", 0.332, 0, 0.6643], ["In", "2c", 0, 0, 0.5], ["Br", "4i", 0.1633, 0, 0.093], ["Br", "4i", 0.1628, 0, 0.5693], ["Br", "4i", 0.4949, 0, 0.7395]], "relaxed_in": "r²SCAN+rVV10", "starting_structure": "a calculated one from the Alexandria database"}, "values": {"conductivity_W_per_m_K": null}, "ground_state": {"method": "r²SCAN+rVV10", "program": "our DFT code", "energy_above_hull_meV_per_atom": 45, "magnetic_order": "none"}, "notes_on_the_results": {"notes": ["No conductivity was calculated, since the Boltzmann equation needs every phonon to be real.", "There are imaginary modes at 3 of the 6 wavevectors that were calculated. The lowest calculated mode is 26i cm⁻¹ at q = (1/2, 1/2, 0). It has 56% of its kinetic energy on Br, 33% on In and 11% on Rb. So the crystal would distort at 0 K, unless zero-point motion prevents it. Heat can make such a structure stable, which harmonic phonons can't show."]}, "run_times": {"this_property": ["Our DFT code, r²SCAN+rVV10 single point (12 atoms, 48 k-points): 17 s on 4 vCPUs (Intel Xeon).", "Our DFT code, r²SCAN+rVV10 single point, 108 runs: from 6 s (12 atoms, 48 k-points) to 66 s (24 atoms, 24 k-points) on 16 vCPUs, summing to 41 min.", "Our DFT code, r²SCAN DFPT permittivity and Born charges with their ground state (12 atoms, 24 k-points, further k-points of its own for the field's response): 14 s on 16 vCPUs (Intel Xeon).", "phonopy, phonon spectrum and thermal properties from given force constants (12 atoms): 4 s on 4 vCPUs (AMD EPYC).", "phonopy, phonon density of states from given force constants (12 atoms): 2 s on 4 vCPUs (AMD EPYC).", "Together these used 11 vCPU-hours."]}}